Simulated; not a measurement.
{"property": "formation energy and charge levels of a defect in a 2D semiconductor or insulator", "host": "monolayer arsenene (buckled honeycomb)", "formula": "As", "defect": "Te on a site of As", "symbol": "Te_As", "series": ["Atoms on a site of As, in monolayer arsenene, with what is put in changing", "Monolayers with Te on the site of an atom, with the host changing"], "method": "Plane-wave PAW DFT in our DFT code, on a free-standing monolayer that repeats only in its plane, with no symmetry and no vibrations. r²SCAN+rVV10 made 64 rough relaxations in a cell of 32 sites at one k-point, from different sites, remade bonds, random moves and net spins, and from the lowest neutral shapes among 120 relaxations in a learned potential. The search had no starts from the learned potential PET-MAD. In 3,051 other cases its starts gave a neutral form over 0.1 eV (4% of a typical gap) below the other first starts' in 1.0%, and such a form of another defect in 2.4%. That test covered only neutral states. r²SCAN+rVV10 relaxed the lowest few at each charge in the main cell of 72 sites at Γ, and HSE06, which has no dispersion here, relaxed the lowest few of those, and each charge's shape at the next. r²SCAN+rVV10 also tried HSE06's lowest. rev-vdW-DF2 relaxed only r²SCAN+rVV10's lowest, or failing that HSE06's. Each of these three functionals has its own lattice, which is held. Forces were brought under 0.025 eV/Å. The charges from −2 to +2 were tried. The screened hybrid is a single point on HSE06's structure. It is r²SCAN with a share of exact exchange that follows the sheet's calculated screening, from 8% at short range to 100% at long range. Spin–orbit coupling is only in the values that name it, which are single points with any moment along the normal. Each listed charge's lowest state in the main cell was tested by our DFT code's search for lower electronic states. A charged cell is corrected to a lone defect by our own form of the dielectric-slab correction (after Komsa and others, Phys. Rev. X 4, 031044), with r²SCAN+rVV10's static polarisabilities and the far atoms' potentials.", "lab_check_and_known_error": "This kind missed its lab check for levels, sites and ionisation energies, and passed it for the type of doping. The levels were measured by tunnelling in Mo and W dichalcogenides on substrates, while these sheets are free, and are themselves uncertain by 0.1 to 0.35 eV. With spin–orbit shifts added, HSE06's one-electron levels missed 21 measured depths by 0.30 eV on average (14% of the gap, against a mark of 10%), mostly by being shallower, and ordered 87% of clearly different pairs rightly. Its charge transition levels missed 12 by 0.29 eV (15%), the screened hybrid's by 0.27 (14%), and both ordered only 55% rightly. HSE06 had the measured type of doping in 24 of 26 cases, and the site, shape or spin in 10 of 14, some of them measured on thicker crystals, and two hosts' ionisation energies missed by 3% on average. Before doubtful measurements were set aside those were 25 of 29, 10 of 15 and, for three hosts, 6%. No formation energy was checked against a measurement. In r²SCAN+rVV10, and mostly in Mo and W dichalcogenides, a cell about twice as large moved formation energies and levels by 0.02 eV on average (under 1% of the mean energy or gap), though a shallow carrier's can move by 0.2. In that functional VASP repeated 49 formation energies to 0.02 eV on average (0.7% of their mean size), and 99 levels to under 0.01 eV (0.3% of the gap). In 59 cases from across this kind, a search with three times the starts found an HSE06 state that was over 0.1 eV lower (4% of a typical gap) at 10 of 195 charges, by up to 0.85 eV, though at none in a Mo or W dichalcogenide.", "definitions": "A defect counts as named while its guests stay near their sites and no other atom leaves its own by most of a bond. Other defects of the same atoms, such as swaps, weren't searched in full. Charge transition levels are thermodynamic, between the lowest shapes and spins found at each charge, and include the weakly screened energy of charging a sheet in vacuum. Of the band gaps, only the screened hybrid's and G₀W₀'s have that energy too, so a level just beyond another method's edge (a negative depth) can be inside a free sheet's gap. The screened hybrid's depths can be a few tenths of an eV too large, as its gap is mostly wider than G₀W₀'s and lacks spin–orbit coupling. A substrate or a dielectric would narrow the gap, and make donors and acceptors shallower. A carrier spreads over the cell if its mean weight on the outer half of the atoms is over 60% of that on all. A charge that is only such a carrier isn't counted, and a method that doesn't hold a charge has no value for its levels. A defect that is positive at mid-gap acts as a donor, and one that is negative as an acceptor, while a neutral one may still be a deep trap. There two charges are given where a level lies within 0.1 eV, and a neutral defect's spread carrier counts as given up. The screening length is 2π times the in-plane polarisability. One-electron levels are Kohn–Sham eigenvalues above that method's valence band, aligned by the far atoms with no charge correction. They're among the ten bands on either side of the last filled one, less those that spread over the cell. Without spin or spin–orbit coupling each holds two electrons. HSE06's solid reservoirs have r²SCAN+rVV10's cells, which are scaled to its own minimum unless they hold layers, chains or molecules. In a limit that is rich in one of the host's elements, the monolayer sets the other's, and no further compound is considered. A method in which the monolayer is unstable against its elements has no such limits. Heights count from the bent sheet, and nearest atoms are in Å from the defect's middle, with z along the normal. Moments are Hirshfeld's. A small v is a vacancy.", "notes": ["At the charge +2, r²SCAN+rVV10 didn't hold a further hole at the defect.", "At the charge -2, r²SCAN+rVV10 didn't hold a further electron at the defect."], "host_values": {"lattice_constants_Å": {"HSE06": [3.566], "r²SCAN+rVV10": [3.562], "rev-vdW-DF2": [3.593]}, "bonds_in_HSE06_Å": {"As–As": [2.47]}, "band_gap_eV": {"HSE06": 2.27, "screened hybrid": 3.08, "r²SCAN+rVV10": 1.92, "rev-vdW-DF2": 1.56, "r²SCAN+rVV10 with spin–orbit coupling": 1.8, "G₀W₀ from r²SCAN, on HSE06's structure": 3.05}, "valence_band_from_the_vacuum_eV": {"HSE06": -5.86, "screened hybrid": -6.29, "r²SCAN+rVV10": -5.67, "rev-vdW-DF2": -5.49, "r²SCAN+rVV10 with spin–orbit coupling": -5.54}, "static_screening_length_in_r²SCAN+rVV10_Å": 25.6}, "formation_energy_when_neutral_eV": {"from solid Te (P3_121) and solid As (R-3m)": {"HSE06": 1.03, "r²SCAN+rVV10": 1.03, "rev-vdW-DF2": 0.98}, "with As from the monolayer itself": {"HSE06": 1.0, "r²SCAN+rVV10": 1.13, "rev-vdW-DF2": 1.1}}, "charge_with_the_Fermi_level_at_mid_gap": {"HSE06": "0", "screened hybrid": "0", "r²SCAN+rVV10": "0", "rev-vdW-DF2": "0"}, "charges_stable_within_the_gap": {"HSE06": [1, 0, -1], "screened hybrid": [1, 0, -1]}, "charge_transition_levels": [{"transition": "(+1/0)", "from_the_vacuum_eV": {"HSE06": -4.83, "screened hybrid": -4.92, "r²SCAN+rVV10": -4.89, "rev-vdW-DF2": -4.85, "r²SCAN+rVV10 with spin–orbit coupling": -4.9}, "above_the_valence_band_eV": {"HSE06": 1.03, "screened hybrid": 1.37, "r²SCAN+rVV10": 0.78, "rev-vdW-DF2": 0.64, "r²SCAN+rVV10 with spin–orbit coupling": 0.65}, "below_the_conduction_band_eV": {"HSE06": 1.25, "screened hybrid": 1.71, "r²SCAN+rVV10": 1.14, "rev-vdW-DF2": 0.93, "r²SCAN+rVV10 with spin–orbit coupling": 1.15}}, {"transition": "(0/-1)", "from_the_vacuum_eV": {"HSE06": -3.95, "screened hybrid": -3.95, "r²SCAN+rVV10": -3.96, "rev-vdW-DF2": -4.09, "r²SCAN+rVV10 with spin–orbit coupling": -3.97}, "above_the_valence_band_eV": {"HSE06": 1.9, "screened hybrid": 2.35, "r²SCAN+rVV10": 1.71, "rev-vdW-DF2": 1.4, "r²SCAN+rVV10 with spin–orbit coupling": 1.58}, "below_the_conduction_band_eV": {"HSE06": 0.37, "screened hybrid": 0.74, "r²SCAN+rVV10": 0.21, "rev-vdW-DF2": 0.16, "r²SCAN+rVV10 with spin–orbit coupling": 0.22}}], "agreement_of_the_methods": "HSE06, r²SCAN+rVV10 and rev-vdW-DF2 agree on the sign of the formation energy from the elements, and span 0.05 eV, or 5% of the largest. HSE06, screened hybrid, r²SCAN+rVV10 and rev-vdW-DF2 agree on its charge at mid-gap. From the vacuum, the 4 functionals' (+1/0) levels span 0.09 eV, or 4% of HSE06's gap. From the vacuum, the 4 functionals' (0/-1) levels span 0.14 eV, or 6% of HSE06's gap.", "states": [{"charge": 1, "method": "HSE06", "net_spin_μB": 0, "structure": "One Te lies 0.13 Å outwards from a site of As, with 3 As at 2.63 Å. The sheet bends by 0.2 Å across the cell.", "Bader_charges_e": ["Te +0.12"], "one_electron_levels_in_the_gap_eV": {"HSE06": ["1.91 (×2): empty, 83% on As, 17% on Te", "2.06: empty, 90% on As, 10% on Te"], "r²SCAN+rVV10 with spin–orbit coupling": ["1.33 (×2): empty", "1.42 (×2): empty", "1.58 (×2): empty"]}, "charge_correction_eV": 0.73, "nearest_atoms": ["Te 0.00 0.00 0.94", "As 1.90 -1.09 -0.51", "As 0.00 2.19 -0.51", "As -1.89 -1.09 -0.52", "As -1.83 3.15 0.83", "As 1.81 -3.16 0.83", "As -3.64 0.01 0.82", "As -1.81 -3.16 0.82", "As 3.65 0.01 0.83", "As 1.83 3.15 0.83"]}, {"charge": 0, "method": "HSE06", "net_spin_μB": 1, "structure": "One Te lies 0.58 Å outwards and 0.17 Å sideways from a site of As, with 2 As at 2.60 Å. From it, that site's other neighbours are 1 As at 3.29 Å. The sheet bends by 0.3 Å across the cell.", "largest_moments_μB": ["As 0.58", "Te 0.17"], "Bader_charges_e": ["Te -0.03"], "one_electron_levels_in_the_gap_eV": {"HSE06": ["0.57: up, filled, 76% on As, 24% on Te", "1.88: down, empty, 89% on As, 11% on Te"], "r²SCAN+rVV10 with spin–orbit coupling": ["0.56: filled", "1.44: empty"]}, "nearest_atoms": ["Te 0.00 0.00 1.49", "As 1.64 -1.11 -0.19", "As -0.14 1.97 -0.19", "As -2.10 -1.21 -0.73", "As 3.53 -0.11 1.02", "As 1.67 3.11 1.02", "As -3.74 -0.14 0.72", "As -1.99 -3.17 0.72", "As 1.64 -3.28 0.96", "As -2.02 3.06 0.96"]}, {"charge": -1, "method": "HSE06", "net_spin_μB": 0, "structure": "One Te lies 0.84 Å outwards and 0.24 Å sideways from a site of As, with 2 As at 2.59 Å. From it, that site's other neighbours are 1 As at 3.92 Å. The sheet bends by 0.4 Å across the cell.", "Bader_charges_e": ["Te -0.08"], "one_electron_levels_in_the_gap_eV": {"HSE06": ["0.16: filled, 71% on As, 29% on Te", "1.18: filled, 98% on As"], "r²SCAN+rVV10 with spin–orbit coupling": ["0.13 (×2): filled", "1.01 (×2): filled"]}, "charge_correction_eV": 0.69, "nearest_atoms": ["Te 0.00 0.00 1.78", "As -1.71 -0.75 -0.02", "As 1.70 -0.75 -0.02", "As 0.00 2.69 -1.06", "As -1.66 3.29 0.61", "As 1.66 3.29 0.61", "As 1.88 -2.92 1.14", "As -1.88 -2.92 1.14", "As 3.67 0.31 1.01", "As -3.68 0.31 1.01"]}], "run_times": ["r²SCAN+rVV10 single point in our DFT code (32 atoms): 14 s on 4 vCPUs (AMD EPYC).", "r²SCAN+rVV10 rough relaxations of the search, up to eight in turn, in our DFT code, 16 runs (32 atoms): 97 to 2,544 s each on 4 vCPUs (AMD EPYC 9755).", "relaxations with a learned potential, and not DFT (32 atoms): 4 s on one shared H100.", "r²SCAN+rVV10 single point in our DFT code, 5 runs (72 atoms): 25 to 111 s each on 16 vCPUs (AMD EPYC, AMD EPYC 9755, Intel Xeon).", "r²SCAN+rVV10 relaxation in our DFT code, 9 runs (72 atoms): 120 to 579 s each on 16 vCPUs (AMD EPYC 9755, Intel Xeon Platinum 8488C).", "HSE06 single point in our DFT code (72 atoms): 18 s on one H200.", "HSE06 relaxation in our DFT code, 7 runs (72 atoms): 12 to 20 s each on one H100.", "HSE06 search for a lower electronic state in our DFT code, 3 runs (72 atoms): 24 to 31 s each on one H100.", "r²SCAN+rVV10 search for a lower electronic state in our DFT code, 3 runs (72 atoms): 162 to 239 s each on 16 vCPUs (AMD EPYC 9755).", "screened hybrid single point in our DFT code (72 atoms): 23 s on one H200.", "screened hybrid single point with a search for a lower electronic state in our DFT code, 3 runs (72 atoms): 31 to 64 s each on one H100.", "rev-vdW-DF2 single point in our DFT code (72 atoms): 17 s on 16 vCPUs (AMD EPYC).", "rev-vdW-DF2 relaxation with a search for a lower electronic state in our DFT code, 3 runs (72 atoms): 79 to 265 s each on 16 vCPUs (AMD EPYC 9755).", "r²SCAN+rVV10 spin–orbit single point in our DFT code (72 atoms): 10 s on one H200.", "r²SCAN+rVV10 spin–orbit single point with a search for a lower electronic state in our DFT code, 3 runs (72 atoms): 11 to 25 s each on one H100."]}